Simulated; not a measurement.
{"formula": "LaAu5In", "space_group": "I-4m2", "property": "Bader charges", "method": {"name": "r²SCAN, with Bader's analysis of the density", "program": "our DFT code", "known_error": "In our tests on over 100 crystals, our DFT code's and VASP's mean charges of an element differed by 0.01 e in the median, and by about 0.3 e at most, in perchlorates, where our DFT code's match a calculation with all the electrons."}, "notes": ["Sites are numbered by element in the order of the structure's list, and are given only where an element's atoms differ by 0.05 e or more.", "A Bader charge is not an oxidation state: in a salt it's usually smaller, and in an alloy it also counts how the atoms share the space.", "Our own script averages the atoms' charges, and gives any maximum of the density on a bond between two like atoms of a non-metal or metalloid to those atoms.", "Electrons between the atoms, as in an electride, count as an atom's unless the density has a maximum there.", "The values leave out spin–orbit coupling."], "structure": {"cell": {"a": 7.246, "c": 5.486}, "sites": [["La", "2a", 0, 0, 0], ["Au", "2c", 0, 0.5, 0.25], ["Au", "8g", 0.3064, 0.3064, 0], ["In", "2d", 0, 0.5, 0.75]], "relaxed_in": "r²SCAN", "starting_structure": "a calculated one, made by putting other elements into a structure from the Materials Project or the Crystallography Open Database and relaxing it with the learned potential PET-OMat"}, "values": {"mean_charges_e": {"La": 1.73, "Au": -0.51, "In": 0.83}, "charges_of_unlike_sites_e": {"Au1": -0.31, "Au2": -0.56}, "mean_basin_volumes_Å3": {"La": 20.9, "Au": 21.4, "In": 16.2}}, "ground_state": {"method": "r²SCAN", "program": "our DFT code", "energy_above_hull_meV_per_atom": 0, "magnetic_order": "none"}, "run_times": {"this_property": ["Our DFT code, r²SCAN single point with Bader charges (7 atoms, 9×9×9 k-mesh): 30 s on 4 vCPUs (AMD EPYC)."]}}